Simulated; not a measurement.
{"formula": "KSr2UO5", "space_group": "Immm", "property": "electric field gradients and quadrupole couplings", "method": {"name": "r²SCAN+U (U = 1 eV on uranium)", "program": "dft", "known_error": "In our tests on 74 crystals, none a known magnet or with a U, 83 quadrupole couplings lay typically 10% from the measured ones, but small ones can be far off, and in four salts with nearly degenerate d orbitals Fe's Mössbauer splittings were mostly 1.6 to 3 times too large."}, "notes": ["The gradients are for atoms at rest. Vzz is the tensor's principal value of largest size. A coupling is the size of eQVzz/h, for the isotope's tabulated quadrupole moment Q (Stone, IAEA, INDC(NDS)-0833, 2021). A site's number counts its element's sites in the structure's order.", "Spin–orbit coupling is left out, which can move the gradients at and beside U. In our tests it moved some heavy elements' by next to nothing, and Bi's in Bi₂Se₃ by over half.", "The gradients are those of the magnetic state, whose order, uneven filling of the orbitals or slight distortion can give a site a gradient or an asymmetry that the structure's symmetry forbids. Where it makes a site's atoms differ, the largest is given. An NQR line leaves out the hyperfine field of that order, which would split it.", "The remaining notes are on the crystal's structure and ground state.", "The ground state's moments on uranium are the spins alone, without the orbital moments that spin–orbit coupling brings. The real moments on uranium, and their order, may be quite different, or they may vanish.", "In our tests on UO₂, CeO₂ and CeF₃, the gap in r²SCAN+U was about 1 to 3 eV too narrow (against the measured gaps in Chen and Kaltsoyannis, J. Phys. Chem. C 126, 11426, 2022; Lukens et al., Chemical Science, 2023; and Itoh et al., Journal of Luminescence, 2009).", "With spin–orbit coupling a gap in r²SCAN+U is usually too narrow, so it needn't be nearer the real one than the gap without.", "r²SCAN+U can choose the wrong magnetic order, or give one to a crystal that really has none."], "caution": "Some of these results are doubtful; see the notes after them.", "structure": {"cell": {"a": 4.328, "b": 6.288, "c": 11.848}, "sites": [["K", "2a", 0, 0, 0], ["Sr", "4j", 0.5, 0, 0.2774], ["U", "2c", 0.5, 0.5, 0], ["O", "2d", 0.5, 0, 0.5], ["O", "8l", 0, 0.2239, 0.3638]], "relaxed_in": "r²SCAN+U (U = 1 eV on uranium)", "starting_structure": "a calculated one from the Alexandria database"}, "values": {"sites": {"K": {"Vzz_1e21_V_per_m2": 2.29, "asymmetry": 0.16, "Vzz_axis": "along c", "isotope": "39K", "quadrupole_coupling_size_MHz": 3.34, "highest_NQR_line_MHz": 1.68}, "Sr": {"Vzz_1e21_V_per_m2": 6.67, "asymmetry": 0.44, "isotope": "87Sr", "quadrupole_coupling_size_MHz": 49.2, "highest_NQR_line_MHz": 8.06}, "U": {"Vzz_1e21_V_per_m2": null}, "O1": {"Vzz_1e21_V_per_m2": -0.24, "asymmetry": 0.84, "isotope": "17O", "quadrupole_coupling_size_MHz": 0.147, "highest_NQR_line_MHz": 0.04}, "O2": {"Vzz_1e21_V_per_m2": 1.82, "asymmetry": 0.57, "isotope": "17O", "quadrupole_coupling_size_MHz": 1.13, "highest_NQR_line_MHz": 0.32}}}, "ground_state": {"method": "r²SCAN+U", "program": "dft", "energy_above_hull_meV_per_atom": 50, "magnetic_order": "antiferromagnetic"}, "notes_on_the_results": {"notes": ["In 10²¹ V/m², Vzz comes out as −27.7 (asymmetry 0.91) at U. That isn't given as a value, since the f shell may be partly filled, and this calculation can't be relied on for which of its orbitals are filled.", "Where the asymmetry is near 1, Vzz's sign and axis say little.", "The remaining notes are on the crystal's structure and ground state.", "The electrons with a U may settle in several states, and this is the lowest that a search found in this cell."]}, "run_times": {"this_property": ["r²SCAN+U single point with electric field gradients (18 atoms, 144 k-points, spin-polarised): 26 s on 16 vCPUs (Intel Xeon)."]}}